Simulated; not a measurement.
{"formula": "C24H12Br2O6", "space_group": "P-1", "property": "orbital make-up of the electronic states", "method": {"name": "r²SCAN+rVV10, with Löwdin's projections of the states", "program": "our DFT code", "known_error": "In our tests on 61 crystals, our DFT code and VASP agreed within 0.05 eV on a centre and 1 point on a share nine times in ten, but another choice of orbitals often changes a share by 10 to 60% of itself, and typically moves a centre by 0.1 eV, or by 0.3 for an early metal's d and 0.7 for a metal's p."}, "notes": ["Our DFT code projects the states on free atoms' orbitals, made orthogonal by Löwdin's method, and our own script averages over energy, so counts and shares are approximate.", "A shell's centre is the mean energy of the middle 80% of its filled states, over all its element's atoms, and its marks are the means around their 10% and 90% points. Its count includes its share of the bonds, so a formally empty shell has one too.", "Energies are from the valence-band top, and states are counted down to −12 eV. A shell may have gaps between its marks, so its centre is a mean and needn't be a level. Weight in a distant band can pull a mark far out, and the centre too.", "The shares of the highest filled and the lowest empty state are means over any states that are degenerate with them. Those within 0.3 eV can differ, since a flatter band nearby can outweigh that state.", "The rest of the states lies in shells that aren't named, such as most elements' outer s, or in no orbital, as between the atoms.", "These states are calculated without spin–orbit coupling, which would split Br 4p.", "The remaining notes are on the crystal's structure and ground state.", "In a crystal of molecules, the gap in r²SCAN+rVV10 was typically 35 to 45% narrower than by G₀W₀ in our tests."], "caution": "Some of these results are doubtful; see the notes after them.", "structure": {"cell": {"a": 6.516, "b": 7.275, "c": 11.81, "alpha": 72.85, "beta": 82.45, "gamma": 65.58}, "sites": [["C", "2i", 0.024, 0.0147, 0.1381], ["C", "2i", 0.1705, 0.2005, 0.4114], ["C", "2i", 0.1501, 0.1489, 0.727], ["C", "2i", 0.1714, 0.8333, 0.8382], ["C", "2i", 0.1477, 0.4851, 0.8746], ["C", "2i", 0.2434, 0.6083, 0.8927], ["C", "2i", 0.2879, 0.9413, 0.7489], ["C", "2i", 0.3537, 0.0522, 0.3758], ["C", "2i", 0.3828, 0.3578, 0.3049], ["C", "2i", 0.4252, 0.4714, 0.9752], ["C", "2i", 0.4226, 0.2769, 0.9984], ["C", "2i", 0.4964, 0.1516, 0.3064], ["H", "2i", 0.0227, 0.1976, 0.4636], ["H", "2i", 0.0069, 0.5173, 0.8225], ["H", "2i", 0.1601, 0.0192, 0.0766], ["H", "2i", 0.1603, 0.2884, 0.6673], ["H", "2i", 0.4178, 0.4951, 0.2643], ["H", "2i", 0.4788, 0.8738, 0.9448], ["O", "2i", 0.0387, 0.8225, 0.2044], ["O", "2i", 0.1868, 0.3891, 0.3682], ["O", "2i", 0.2554, 0.2832, 0.9377], ["Br", "2i", 0.3978, 0.7702, 0.4097]], "relaxed_in": "r²SCAN+rVV10", "starting_structure": "a measured one from the Crystallography Open Database"}, "values": {"filled_shells": {"C 2p": {"electrons_per_atom": 2.7, "centre_eV": -5.22, "lower_mark_eV": -10.1, "upper_mark_eV": -0.6}, "H 1s": {"electrons_per_atom": 0.7, "centre_eV": -7.16, "lower_mark_eV": -9.8, "upper_mark_eV": -4.9}, "O 2p": {"electrons_per_atom": 4.1, "centre_eV": -5.83, "lower_mark_eV": -9.7, "upper_mark_eV": -2.8}, "Br 4p": {"electrons_per_atom": 5.0, "centre_eV": -3.14, "lower_mark_eV": -6.3, "upper_mark_eV": -1.4}}, "shares_within_0.3_eV_of_the_valence_band_top_percent": {"C 2p": 94, "O 2p": 3, "Br 4p": 2, "the rest": 1}, "shares_within_0.3_eV_of_the_conduction_band_bottom_percent": {"C 2p": 67, "O 2p": 11, "Br 4p": 8, "H 1s": 1, "the rest": 14}, "shares_of_the_highest_filled_state_percent": {"C 2p": 92, "Br 4p": 5, "O 2p": 2, "the rest": 1}, "shares_of_the_lowest_empty_state_percent": {"C 2p": 72, "O 2p": 13, "Br 4p": 3, "H 1s": 1, "the rest": 12}}, "ground_state": {"method": "r²SCAN+rVV10", "program": "our DFT code", "energy_above_hull_meV_per_atom": 394, "magnetic_order": "none"}, "notes_on_the_results": {"notes": ["What a shell has below the lowest energy that is counted, as in the 2s bands of N, O and F, is left out, so its count can be short. That limit may run through a band here, so the marks and centres of C 2p may depend on it."]}, "run_times": {"this_property": ["Our DFT code, r²SCAN+rVV10 single point with density of states (44 atoms, 60 k-points, 450-point k-mesh for the density of states): 2.2 min on 16 vCPUs (AMD EPYC)."]}}